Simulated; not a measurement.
{"formula": "BaSbO2Cl", "space_group": "Cmcm", "property": "point defect", "of": {"defect": "Sn on Sb's site"}, "method": {"name": "DD-RSH-CAM supercell at one k-point, with the atoms held where r²SCAN left them after a search in PBEsol, and corrected for its size", "program": "VASP 6.6.1, with our DFT code for the band gap and the permittivities, and pydefect 0.10.1 for the correction", "known_error": "Seventeen donors' levels were 0.19 eV from measured ones on average, but the six deeper than 0.1 eV were 0.4 off and the worst 1.7."}, "notes": ["Charges from +1 to −1 were calculated, in a supercell of 60 atoms whose images lie 11.1 Å apart. There, at one mean-value k-point, away from Γ, VASP relaxed nine defect structures with PBEsol, and then, with r²SCAN, the best at each charge that the defect held. A relaxation stops, often at its first step in the second functional, once it is predicted to gain under 4 meV more in the first or 8 meV in the second, and that gain is counted. One that runs out of steps may have up to 50 meV left. The size correction (after Kumagai and Oba) uses a static permittivity of 9.1 to 12.3 by axis.", "Only the nearest neighbours are listed, so longer bonds may be left out.", "In our tests on nine oxides of Zn, Cd or main-group metals, DD-RSH-CAM's gap was always wider than the measured one, by 0.7 eV on average. So this gap may be too wide, and levels may lie nearer one edge or both than is given.", "The remaining notes are on the crystal's structure and ground state.", "The gap in r²SCAN is typically 20 to 30% too narrow, by our tests."], "caution": "Some of these results are doubtful; see the notes after them.", "structure": {"cell": {"a": 5.88, "b": 12.924, "c": 5.544}, "sites": [["Ba", "4c", 0, 0.1278, 0.25], ["Sb", "4c", 0, 0.4311, 0.25], ["O", "8e", 0.2837, 0, 0], ["Cl", "4c", 0, 0.7518, 0.25]], "relaxed_in": "r²SCAN", "starting_structure": "a measured one from the Crystallography Open Database"}, "values": {"host_band_gap_eV": 5.08, "stable_charges": [1, 0, -1], "transition_levels": [{"charges": "+1/0", "above_valence_band_eV": 1.63, "below_conduction_band_eV": 3.45}, {"charges": "0/-1", "above_valence_band_eV": 2.19, "below_conduction_band_eV": 2.88}]}, "ground_state": {"method": "r²SCAN", "program": "our DFT code", "energy_above_hull_meV_per_atom": 0, "magnetic_order": "none"}, "notes_on_the_results": {"notes": ["VASP then ran DD-RSH-CAM on three of the defect's structures and on the perfect cell, with the atoms held. Those are the states that were stable in r²SCAN or might become so, and the hybrid hasn't tested any other charge. The valence-band top is the perfect cell's highest level, moved by r²SCAN's step from its k-point to the true top, and the gap of 5.1 eV is DD-RSH-CAM's by our DFT code. These values leave out spin–orbit coupling, which narrows the ground state's gap by 0.02 eV. DD-RSH-CAM's share of exact exchange falls from 100% at short range to 27% at long range, which is the inverse of the crystal's electronic permittivity, and is half way between at 0.4 Å.", "As the Fermi level rises through the gap, the defect's charge goes from +1 to 0, then −1. (+1/0) lies 1.63 eV above the valence-band top and 3.45 eV below the conduction-band bottom. (0/−1) lies 2.19 eV above the valence-band top and 2.88 eV below the conduction-band bottom.", "Counting from the valence-band top, the study from r²SCAN's energies, in HSE06's gap of 4.0 eV, has (+1/0) at 0.78 eV; (0/−1) at 1.44 eV. That puts (+1/0) 3.20 eV and (0/−1) 2.54 eV below HSE06's conduction-band bottom.", "At a charge of −1, it has 4 O at 2.20 Å, where Sb had 4 O at 2.08 Å. At a charge of 0, with one unpaired electron and 47% of the atoms' spin on one Sn, it has 4 O at 2.09 Å, where Sb had 4 O at 2.08 Å. At a charge of +1, it has 4 O at 1.99 Å and 1 Cl at 2.78 Å, where Sb had 4 O at 2.08 Å, and lies 1.0 Å off the site.", "At a charge of 0, DD-RSH-CAM leaves a force of 1.1 eV/Å, net of any in the perfect cell, on an atom, so that state might gain up to some tenths of an eV by relaxing."]}, "run_times": {"this_property": ["Our DFT code, r²SCAN DFPT permittivity and Born charges with their ground state (10 atoms, 48 k-points, further k-points of its own for the field's response): 14 s on 16 vCPUs (AMD EPYC).", "Our DFT code, RPA@r²SCAN dielectric matrix at one q-point with its ground state (10 atoms, 4 k-points, 879 empty bands, 150 eV screening cutoff): 29 s on 16 vCPUs (Intel Xeon).", "Our DFT code, DD-RSH-CAM single point (10 atoms, 36 k-points): 45 s on 16 vCPUs (Intel Xeon).", "Our DFT code, DD-RSH-CAM's screened stand-in single point with band energies (10 atoms, 36 k-points, bands at 3 k-points): 38 s on 16 vCPUs (AMD EPYC).", "Our DFT code, r²SCAN single point (10 atoms, 48 k-points): 7 s on 4 vCPUs (AMD EPYC).", "Our DFT code, HSE06 single point with band energies (10 atoms, 36 k-points, bands at 3 k-points): 43 s on 16 vCPUs (AMD EPYC).", "Our DFT code, r²SCAN single point with band energies (10 atoms, 90 k-points, bands at 4 k-points): 10 s on 4 vCPUs (AMD EPYC).", "Our DFT code, r²SCAN DFPT Γ-point phonons, permittivity and Born charges with their ground state (10 atoms, 48 k-points, further k-points of its own for the field's response): 26 s on 16 vCPUs (AMD EPYC).", "pydefect, finite-size charge corrections, 10 runs: 2 to 3 s each on 4 vCPUs, summing to 24 s.", "Its runs, timed or not, include those on the perfect crystal, and the semilocal search for the defect's structures."]}}